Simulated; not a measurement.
{"material": "amorphous Si₀.₉P₀.₁O₂.₀₅ on SiGe", "family": "amorphous insulators on silicon, germanium and other cubic channels", "design": {"channel": "SiGe", "host": "Si", "guest": "P", "share": 0.1, "nitrogen": 0}, "what": "one cell of amorphous Si₀.₉P₀.₁O₂.₀₅", "formula": "O78P4Si34", "method": "Quenched from the melt with the learned potential PET-MAD, which also gave the vibrations, and relaxed with its cell in r²SCAN (our DFT code). The gap with vibrations is from one snapshot, so its difference from the gap at rest is noisy. A gap is at Γ. It passes over one filled level for every 20 anions, and up to as many empty ones that are spread over fewer than ten atoms. The optical permittivity is from r²SCAN in VASP.", "check_against_measurements": {"summary": "This method failed its check, against internal photoemission from one group on 12 channels and photoemission from seven groups on silicon. Between channels, a change in the insulator's conduction edge over the channel's valence edge was 0.68 eV off (root mean square), where 0.5 was allowed and predicting no change gives 0.70. A change of insulator was 0.69 eV off for electrons, against 0.64, and 0.87 for holes, against 0.92. Without silica, both were about twice as far off as predicting no change. Against internal photoemission, the conduction edges of insulators other than silica lay 0.5 eV too low on silicon, on average, and 0.5 eV too high on germanium. Barriers for holes were 0.7 eV too high on average, and Al₂O₃'s and HfO₂'s on silicon 0.9 to 2.3 eV too high. Nine of the alloy channels weren't compared, SiGe among them. The channel's gap, which the barrier for electrons subtracts, is unchecked, as are the density, the permittivity and the bonds.", "properties": {}}, "caveats": ["By our own rule, a cell is partly crystallised if its cations' strongest Bragg peak is over half a perfect crystal's. Glassy ones have 0.15 to 0.4 of it, and some lie between.", "The hybrid's gaps of these glasses can miss those of real films by about 2 eV either way. Silica's is 9.9 eV against a measured 8.9 (Afanas'ev and Stesmans, 2000)."], "quench_ps": 13.8, "partly_crystallised": false, "density_g_cm3": 2.279, "optical_permittivity_zz": 2.157, "gap_ev": {"r2scan": 5.611, "hse06": 6.748, "dielectric_dependent_pbe0": 9.75, "dielectric_dependent_pbe0_with_vibrations": 9.311}, "cations": {"P": {"anions_around": 4.0, "median_bond_angstrom": 1.536}, "Si": {"anions_around": 4.029, "median_bond_angstrom": 1.619}}, "largest_force_left_ev_angstrom": 0.041, "structure_from_learned_potential": {"lattice_angstrom": [[11.919, 0.0, 0.0], [0.0, 11.919, 0.0], [0.0, 0.0, 11.919]], "sites_fractional": [["O", 0.8096, 0.0338, 0.2982], ["O", 0.4606, 0.2394, 0.469], ["O", 0.844, 0.2873, 0.2967], ["O", 0.9022, 0.7105, 0.3974], ["O", 0.0754, 0.5681, 0.7457], ["O", 0.5441, 0.541, 0.2692], ["O", 0.1541, 0.8481, 0.7532], ["Si", 0.1402, 0.426, 0.1983], ["O", 0.6217, 0.5938, 0.081], ["O", 0.9133, 0.9145, 0.4536], ["O", 0.498, 0.0846, 0.6228], ["O", 0.4921, 0.8479, 0.3502], ["O", 0.308, 0.1876, 0.999], ["O", 0.4368, 0.6631, 0.9656], ["Si", 0.0612, 0.2744, 0.9211], ["O", 0.0742, 0.4107, 0.9213], ["Si", 0.3854, 0.8061, 0.6781], ["Si", 0.1563, 0.8516, 0.6202], ["O", 0.1411, 0.474, 0.3249], ["O", 0.2066, 0.0103, 0.9031], ["O", 0.042, 0.8587, 0.927], ["Si", 0.0553, 0.2708, 0.5809], ["O", 0.3248, 0.0638, 0.4869], ["Si", 0.6802, 0.3607, 0.673], ["Si", 0.8046, 0.9861, 0.4241], ["O", 0.5789, 0.3913, 0.5881], ["Si", 0.5387, 0.697, 0.0465], ["O", 0.1299, 0.0723, 0.3923], ["O", 0.5679, 0.0721, 0.8242], ["Si", 0.0016, 0.7022, 0.0949], ["Si", 0.1177, 0.0796, 0.2602], ["Si", 0.883, 0.6094, 0.3089], ["O", 0.29, 0.8381, 0.2511], ["O", 0.9284, 0.0269, 0.9739], ["O", 0.5582, 0.5986, 0.7096], ["O", 0.9373, 0.2244, 0.9074], ["P", 0.9361, 0.2601, 0.2081], ["O", 0.4391, 0.4485, 0.4279], ["O", 0.6306, 0.2774, 0.7673], ["O", 0.6608, 0.1865, 0.2311], ["Si", 0.8237, 0.1674, 0.6128], ["O", 0.6291, 0.7854, 0.9893], ["Si", 0.5779, 0.6771, 0.5969], ["O", 0.0578, 0.371, 0.6711], ["O", 0.0351, 0.3272, 0.4571], ["P", 0.5784, 0.9415, 0.3536], ["O", 0.0747, 0.5318, 0.5346], ["O", 0.2264, 0.1313, 0.2006], ["O", 0.7374, 0.4719, 0.7283], ["Si", 0.4577, 0.0489, 0.7488], ["Si", 0.0461, 0.4593, 0.4246], ["Si", 0.6575, 0.5363, 0.1987], ["P", 0.6973, 0.7917, 0.8753], ["O", 0.1214, 0.7502, 0.1407], ["O", 0.7357, 0.1739, 0.9275], ["O", 0.5267, 0.0451, 0.4075], ["O", 0.5597, 0.6244, 0.4737], ["Si", 0.4487, 0.111, 0.5018], ["O", 0.4957, 0.7838, 0.6016], ["O", 0.0945, 0.808, 0.356], ["Si", 0.8515, 0.141, 0.9911], ["Si", 0.2266, 0.2238, 0.1012], ["O", 0.9139, 0.8079, 0.0826], ["O", 0.638, 0.3419, 0.3848], ["O", 0.3831, 0.6596, 0.3417], ["O", 0.0528, 0.7839, 0.5628], ["Si", 0.9907, 0.8016, 0.4437], ["Si", 0.6945, 0.6001, 0.7335], ["O", 0.1026, 0.2296, 0.0461], ["O", 0.6954, 0.4059, 0.1822], ["O", 0.171, 0.1994, 0.571], ["O", 0.1022, 0.9585, 0.2037], ["O", 0.6131, 0.9728, 0.233], ["Si", 0.9204, 0.8923, 0.9742], ["O", 0.6839, 0.9083, 0.4219], ["Si", 0.117, 0.5336, 0.9632], ["O", 0.7326, 0.6643, 0.8497], ["Si", 0.1926, 0.0809, 0.5116], ["O", 0.1446, 0.5142, 0.0994], ["O", 0.236, 0.5806, 0.9154], ["Si", 0.7167, 0.0651, 0.2032], ["O", 0.7665, 0.0531, 0.0836], ["O", 0.8091, 0.8547, 0.9007], ["O", 0.7854, 0.0882, 0.5081], ["O", 0.2827, 0.8123, 0.5869], ["O", 0.2424, 0.3394, 0.172], ["Si", 0.256, 0.1352, 0.8804], ["O", 0.2446, 0.471, 0.6459], ["O", 0.2582, 0.7995, 0.9406], ["Si", 0.1667, 0.8822, 0.8823], ["O", 0.7156, 0.6794, 0.6205], ["Si", 0.406, 0.7714, 0.2685], ["O", 0.4801, 0.754, 0.1569], ["O", 0.0038, 0.1578, 0.2463], ["O", 0.753, 0.601, 0.2704], ["O", 0.1556, 0.2173, 0.8387], ["O", 0.0124, 0.3621, 0.197], ["Si", 0.3201, 0.6853, 0.8958], ["Si", 0.5293, 0.3553, 0.4685], ["Si", 0.6747, 0.1558, 0.8108], ["Si", 0.1532, 0.8366, 0.2378], ["O", 0.7683, 0.1091, 0.7218], ["P", 0.1232, 0.4926, 0.6589], ["O", 0.1426, 0.9821, 0.5859], ["O", 0.4044, 0.9244, 0.7442], ["O", 0.8725, 0.2328, 0.102], ["O", 0.02, 0.6302, 0.9806], ["O", 0.3566, 0.1301, 0.7902], ["O", 0.926, 0.4981, 0.3725], ["O", 0.9528, 0.6243, 0.1946], ["Si", 0.4777, 0.5694, 0.3821], ["O", 0.7733, 0.2931, 0.5999], ["O", 0.6325, 0.841, 0.784], ["Si", 0.7056, 0.3064, 0.274], ["O", 0.357, 0.7088, 0.7674], ["O", 0.9582, 0.1797, 0.6104]]}, "structure_after_r2scan": {"lattice_angstrom": [[11.509, -0.252, -0.08], [-0.252, 11.934, -0.177], [-0.08, -0.177, 12.353]], "sites_fractional": [["O", 0.8049, 0.0464, 0.2971], ["O", 0.4633, 0.2291, 0.4531], ["O", 0.8419, 0.2881, 0.291], ["O", 0.8935, 0.709, 0.3966], ["O", 0.1178, 0.6031, 0.7129], ["O", 0.5278, 0.5306, 0.2733], ["O", 0.1364, 0.8726, 0.7523], ["Si", 0.1513, 0.4265, 0.2007], ["O", 0.6043, 0.5792, 0.088], ["O", 0.9263, 0.9211, 0.428], ["O", 0.4639, 0.0989, 0.6211], ["O", 0.4968, 0.8341, 0.3584], ["O", 0.3191, 0.1849, 0.0159], ["O", 0.428, 0.6659, 0.9689], ["Si", 0.0658, 0.2678, 0.9329], ["O", 0.0693, 0.4049, 0.9292], ["Si", 0.3778, 0.8013, 0.6815], ["Si", 0.1453, 0.8617, 0.6237], ["O", 0.152, 0.4837, 0.3197], ["O", 0.2057, 0.0115, 0.9159], ["O", 0.0336, 0.8542, 0.9279], ["Si", 0.0873, 0.2924, 0.571], ["O", 0.3172, 0.0528, 0.4589], ["Si", 0.6852, 0.3578, 0.667], ["Si", 0.8166, 0.9951, 0.4156], ["O", 0.576, 0.3771, 0.587], ["Si", 0.531, 0.6874, 0.0558], ["O", 0.11, 0.0845, 0.3935], ["O", 0.5832, 0.0624, 0.79], ["Si", 0.9942, 0.697, 0.0992], ["Si", 0.1117, 0.0805, 0.2647], ["Si", 0.8774, 0.6065, 0.3088], ["O", 0.2942, 0.8359, 0.256], ["O", 0.9199, 0.0175, 0.9993], ["O", 0.5451, 0.5855, 0.7], ["O", 0.9411, 0.2067, 0.9175], ["P", 0.9339, 0.2597, 0.2049], ["O", 0.4321, 0.4372, 0.4294], ["O", 0.6478, 0.2752, 0.763], ["O", 0.6433, 0.1852, 0.2406], ["Si", 0.8452, 0.179, 0.6082], ["O", 0.6333, 0.7703, 0.0047], ["Si", 0.5668, 0.669, 0.597], ["O", 0.1192, 0.3992, 0.6491], ["O", 0.0508, 0.3386, 0.4518], ["P", 0.5813, 0.9347, 0.3609], ["O", 0.0833, 0.5511, 0.5166], ["O", 0.2256, 0.1331, 0.2084], ["O", 0.7384, 0.4757, 0.7201], ["Si", 0.4533, 0.0507, 0.7426], ["Si", 0.0541, 0.4687, 0.415], ["Si", 0.6416, 0.5267, 0.2021], ["P", 0.6821, 0.7807, 0.8863], ["O", 0.1184, 0.7517, 0.1431], ["O", 0.7342, 0.155, 0.9203], ["O", 0.5355, 0.0313, 0.4278], ["O", 0.5537, 0.6198, 0.4741], ["Si", 0.4415, 0.106, 0.495], ["O", 0.4878, 0.7763, 0.6055], ["O", 0.0996, 0.7975, 0.3585], ["Si", 0.8438, 0.132, 0.9988], ["Si", 0.2347, 0.2228, 0.1126], ["O", 0.904, 0.797, 0.08], ["O", 0.6425, 0.35, 0.3873], ["O", 0.3718, 0.6502, 0.3438], ["O", 0.0368, 0.7955, 0.5613], ["Si", 0.9895, 0.8025, 0.4388], ["Si", 0.6847, 0.5981, 0.7307], ["O", 0.109, 0.2322, 0.0545], ["O", 0.6817, 0.3984, 0.1843], ["O", 0.1945, 0.2081, 0.5568], ["O", 0.0992, 0.9539, 0.2178], ["O", 0.601, 0.9702, 0.2432], ["Si", 0.9124, 0.8841, 0.9802], ["O", 0.6966, 0.9073, 0.417], ["Si", 0.1163, 0.5268, 0.9771], ["O", 0.7179, 0.6572, 0.8501], ["Si", 0.1897, 0.0838, 0.5019], ["O", 0.1574, 0.5107, 0.1036], ["O", 0.2273, 0.5781, 0.9149], ["Si", 0.7027, 0.068, 0.2083], ["O", 0.7439, 0.0598, 0.0892], ["O", 0.7994, 0.8499, 0.9016], ["O", 0.8128, 0.093, 0.506], ["O", 0.2685, 0.8084, 0.5969], ["O", 0.2557, 0.3412, 0.1807], ["Si", 0.2654, 0.1346, 0.8976], ["O", 0.2859, 0.5325, 0.5922], ["O", 0.2498, 0.8001, 0.9303], ["Si", 0.1592, 0.8856, 0.8803], ["O", 0.708, 0.683, 0.6288], ["Si", 0.404, 0.76, 0.275], ["O", 0.4771, 0.7419, 0.1659], ["O", 0.9991, 0.1561, 0.2361], ["O", 0.7424, 0.5944, 0.2725], ["O", 0.1675, 0.2187, 0.8559], ["O", 0.0179, 0.3614, 0.1989], ["Si", 0.313, 0.6863, 0.8931], ["Si", 0.5283, 0.3505, 0.4659], ["Si", 0.691, 0.1529, 0.7977], ["Si", 0.1531, 0.8339, 0.2442], ["O", 0.7941, 0.1194, 0.7144], ["P", 0.163, 0.5309, 0.6258], ["O", 0.1433, 0.9899, 0.5814], ["O", 0.3963, 0.9258, 0.7382], ["O", 0.8673, 0.2352, 0.1002], ["O", 0.0139, 0.6168, 0.9932], ["O", 0.3689, 0.129, 0.8124], ["O", 0.9275, 0.4977, 0.3651], ["O", 0.9462, 0.6236, 0.1976], ["Si", 0.4653, 0.5602, 0.3856], ["O", 0.7812, 0.2961, 0.5937], ["O", 0.6011, 0.8268, 0.8097], ["Si", 0.6985, 0.3069, 0.2763], ["O", 0.3551, 0.7085, 0.7717], ["O", 0.9825, 0.2096, 0.6139]]}, "run_times": ["r²SCAN and HSE06 on the channel's crystal in our DFT code (8 atoms): 40 s on 16 vCPUs (AMD EPYC).", "melt, quench and vibrations of the glass with PET-MAD, 6 runs (116 atoms): 1,612 to 3,331 s each on 4 vCPUs (AMD EPYC, Intel Xeon).", "r²SCAN relaxation of the glass in our DFT code, 6 runs (116 atoms): 200 to 483 s each on 16 vCPUs (AMD EPYC).", "levels of the glass in our DFT code, once with HSE06 and twice with dielectric-dependent PBE0, 6 runs (116 atoms): 255 to 432 s each on 16 vCPUs (AMD EPYC, Intel Xeon).", "melt and quench of the insulator on the channel with PET-MAD, 10 runs (235 atoms): 548 to 1,194 s each on 16 vCPUs (AMD EPYC, Intel Xeon).", "r²SCAN relaxation of the stack in our DFT code, 10 runs (235 atoms): 159 to 817 s each on 16 vCPUs (AMD EPYC, Intel Xeon)."]}